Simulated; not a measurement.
{"formula": "NaSnN", "space_group": "P6_3mc", "property": "phonon spectrum", "method": {"name": "harmonic phonons by finite displacements in r²SCAN+rVV10", "program": "The DFT code for the forces and phonopy 4.13 for the interpolation, with our own scripts for the force constants and sums", "known_error": "In our tests of r²SCAN on insulators without moments, the highest optical frequency at Γ, without any longitudinal shift, was typically 1.3% from the measured one (91 crystals) and the entropy at 298 K 1.2% (62), with nine in ten within about 6 and 4%, but one soft polar mode was 30% too low."}, "notes": ["The force constants are from frozen waves at 4 distinct wavevectors, on a superlattice that is at least 6 Å across.", "The LO–TO splitting is from Born charges and ε∞ found by perturbation theory with r²SCAN.", "The sums over the modes are given whether or not the crystal survives to each temperature, and leave out anharmonicity and thermal expansion.", "An instability between the calculated wavevectors could be missed, as could a weak one to a uniform strain.", "The Debye temperature is that of a Debye spectrum with the same mean frequency, and can lie far from the usual one, which rests on the sound waves.", "The dispersion's lines are in the reciprocal axes of the conventional cell, and run from Γ up to the wave that doubles the primitive cell. A point with * is interpolated, which is least sure for the lowest branches, and can make a real mode imaginary. At ζ = 0 the longitudinal modes have their shift for that direction. On a superlattice under 10 Å across, a low mode with * can be off by half or more, as one was in our test of HfVGe.", "The values leave out spin–orbit coupling.", "The remaining notes are on the crystal's structure and ground state.", "One of its competing phases is an azide, and r²SCAN makes azides too stable beside N₂. So an azide can seem stable though the real one would release energy by giving off N₂.", "The gap in r²SCAN+rVV10 is typically 20 to 30% too narrow, by our tests."], "caution": "Some of these results are doubtful; see the notes after them.", "structure": {"cell": {"a": 3.32, "c": 10.806}, "sites": [["Na", "2b", "1/3", "2/3", 0], ["Sn", "2a", 0, 0, 0.2443], ["N", "2b", "1/3", "2/3", 0.6456]], "relaxed_in": "r²SCAN+rVV10", "starting_structure": "a measured one from the Crystallography Open Database"}, "values": {"has_imaginary_modes": false, "highest_frequency_cm-1": 543, "optical_frequencies_at_gamma_cm-1": [40, 40, 92, 132, 132, 137, 137, 236, 253, 415, 415, 415, 415, 497, 543], "frequencies_at_zone_boundary_cm-1": {"A": [27, 27, 27, 27, 63, 63, 135, 135, 135, 135, 262, 262, 415, 415, 415, 415, 542, 542], "M": [120, 120, 123, 129, 149, 151, 160, 179, 204, 212, 228, 233, 424, 425, 433, 439, 522, 531], "L": [120, 120, 125, 125, 150, 150, 169, 169, 209, 209, 230, 230, 425, 425, 436, 436, 527, 527]}, "dispersion_cm-1": {"(ζ, 0, 0)": {"ζ = 0": [0, 0, 0, 40, 40, 92, 132, 132, 137, 140, 236, 253, 415, 415, 415, 497, 525, 543], "ζ = 1/8*": [31, 47, 60, 80, 84, 91, 134, 140, 154, 156, 232, 236, 416, 417, 465, 488, 515, 528], "ζ = 1/4*": [69, 86, 88, 92, 139, 140, 144, 145, 187, 191, 220, 223, 419, 421, 465, 473, 510, 532], "ζ = 3/8*": [107, 109, 111, 114, 146, 150, 159, 176, 207, 215, 218, 222, 423, 424, 443, 447, 522, 532], "ζ = 1/2": [120, 120, 123, 129, 149, 151, 160, 179, 204, 212, 228, 233, 424, 425, 433, 439, 522, 531]}, "(ζ, ζ, 0)": {"ζ = 0": [0, 0, 0, 40, 40, 92, 132, 132, 137, 140, 236, 253, 415, 415, 415, 497, 525, 543], "ζ = 1/6*": [78, 86, 108, 112, 144, 148, 152, 155, 191, 197, 217, 218, 423, 425, 462, 466, 511, 526], "ζ = 1/4*": [109, 116, 136, 142, 160, 168, 174, 178, 203, 207, 212, 216, 433, 433, 452, 452, 503, 509], "ζ = 1/3*": [125, 137, 137, 138, 171, 171, 199, 200, 200, 203, 203, 203, 433, 433, 475, 476, 476, 480], "ζ = 1/2": [120, 120, 123, 129, 149, 151, 160, 179, 204, 212, 228, 233, 424, 425, 433, 439, 522, 531]}, "(0, 0, ζ)": {"ζ = 0": [0, 0, 0, 40, 40, 92, 132, 132, 137, 137, 253, 270, 415, 415, 415, 415, 540, 543], "ζ = 1/8*": [7, 7, 17, 39, 39, 90, 132, 132, 137, 137, 254, 270, 415, 415, 415, 415, 540, 543], "ζ = 1/4*": [15, 15, 33, 36, 36, 84, 133, 133, 136, 136, 256, 268, 415, 415, 415, 415, 541, 543], "ζ = 3/8*": [21, 21, 32, 32, 49, 75, 134, 134, 136, 136, 259, 265, 415, 415, 415, 415, 541, 542], "ζ = 1/2": [27, 27, 27, 27, 63, 63, 135, 135, 135, 135, 262, 262, 415, 415, 415, 415, 542, 542]}}, "density_of_states": {"bin_width_cm-1": 40, "percent_of_modes": [1, 4, 12, 20, 12, 18, 0, 0, 0, 0, 13, 9, 7, 5]}, "mean_frequency_cm-1": 259, "mean_frequency_by_element_cm-1": {"Na": 185, "Sn": 147, "N": 445}, "debye_temperature_of_the_mean_frequency_K": 496, "widest_gap_cm-1": 145, "branch_groups": [{"branches": 12, "range_cm-1": [0, 270], "kinetic_energy_percent": {"Na": 50, "Sn": 47}}, {"branches": 6, "range_cm-1": [415, 543], "kinetic_energy_percent": {"N": 94}}], "zero_point_energy_meV_per_atom": 48.1, "vibrational_free_energy_meV_per_atom": {"50 K": 48, "100 K": 45, "200 K": 32, "298 K": 9, "600 K": -100, "1000 K": -302}, "vibrational_entropy_J_per_K_mol_atoms": {"50 K": 2.0, "100 K": 7.6, "200 K": 18.1, "298 K": 26.0, "600 K": 42.0, "1000 K": 54.4}, "isochoric_heat_capacity_J_per_K_mol_atoms": {"50 K": 4.7, "100 K": 11.6, "200 K": 18.4, "298 K": 21.4, "600 K": 23.9, "1000 K": 24.6}, "isochoric_specific_heat_at_298_K_J_per_g_K": 0.411, "mean_on_site_force_constant_N_per_m": {"Na": 49, "Sn": 205, "N": 170}, "rms_displacement_along_one_axis_at_298_K_Å": {"Na": 0.114, "Sn": 0.079, "N": 0.087}, "rms_displacement_along_one_axis_at_0_K_Å": {"Na": 0.065, "Sn": 0.035, "N": 0.057}, "rms_displacement_by_axis_at_298_K_Å": {"Na": {"c": 0.109, "perpendicular to c": 0.116}, "Sn": {"c": 0.087, "perpendicular to c": 0.074}, "N": {"c": 0.1, "perpendicular to c": 0.08}}}, "ground_state": {"method": "r²SCAN+rVV10", "program": "dft", "energy_above_hull_meV_per_atom": 0, "magnetic_order": "none"}, "notes_on_the_results": {"notes": ["The optical frequencies at Γ are without the shift of the longitudinal modes, which takes none above the highest.", "The zone's boundary is listed only where a wave doubles the cell. The softest mode there has 79% of its kinetic energy on Sn and 12% on Na, and moves the atoms mostly perpendicular to c.", "The displacements are rough, since they rest on long waves that slide layers, chains or molecules past one another."]}, "run_times": {"this_property": ["r²SCAN+rVV10 single point (6 atoms, 400 k-points): 10 s on 4 vCPUs (AMD EPYC).", "r²SCAN+rVV10 single point, 22 runs: from 7 s (6 atoms, 400 k-points) to 16 s (12 atoms, 200 k-points) on 16 vCPUs, summing to 3.9 min.", "r²SCAN DFPT permittivity and Born charges with their ground state (6 atoms, 192 k-points, further k-points of its own for the field's response): 26 s on 4 vCPUs (AMD EPYC).", "phonopy, phonon spectrum and thermal properties from given force constants (6 atoms): 2 s on 4 vCPUs (Intel Xeon).", "phonopy, phonon density of states from given force constants (6 atoms): 2 s on 4 vCPUs (Intel Xeon).", "phonopy, phonon dispersion from given force constants (6 atoms): 1 s on 4 vCPUs (Intel Xeon).", "Together these used 65 vCPU-minutes."]}}